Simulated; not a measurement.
{"formula": "Na4AgAuAs2", "space_group": "C2/m", "property": "Mössbauer parameters", "of": {"nucleus": "197Au"}, "method": {"name": "r²SCAN", "program": "dft", "known_error": "Those of linear gold(I) were 11 to 38% too small, and those of square-planar gold(III) up to 1.9 mm/s off, most of all where the measured one is near zero."}, "notes": ["Spin–orbit coupling is left out, which can move the gradients at and beside Au. In our tests it moved some heavy elements' by next to nothing, and Bi's in Bi₂Se₃ by over half.", "The line was fitted to shifts from −1.47 to +2.45 mm/s, so one outside that range may be further off.", "The remaining notes are on the crystal's structure and ground state.", "With spin–orbit coupling a gap in r²SCAN is usually too narrow, so it needn't be nearer the real one than the gap without."], "values": {"sites": {"Au": {"isomer_shift_mm_per_s": null, "quadrupole_splitting_mm_per_s": -5.21, "Vzz_1e21_V_per_m2": -47.9, "asymmetry": 0.4, "Vzz_axis": "towards a neighbouring As"}}}, "structure": {"cell": {"a": 7.264, "b": 8.777, "c": 5.657, "beta": 91.06}, "sites": [["Na", "8j", 0.1487, 0.3221, 0.7447], ["Ag", "2a", 0, 0, 0], ["Au", "2c", 0, 0, 0.5], ["As", "4i", 0.2883, 0, 0.7518]], "relaxed_in": "r²SCAN", "starting_structure": "a calculated one from the Open Quantum Materials Database"}, "ground_state": {"method": "r²SCAN", "program": "dft", "energy_above_hull_meV_per_atom": 0, "magnetic_order": "none"}, "notes_on_the_results": {"notes": ["The parameters are for atoms at rest. Velocities are for the γ ray of 77.3 keV. The splitting has the sign of eQVzz, for the ground level's tabulated quadrupole moment Q of +547 mb (Stone, IAEA, INDC(NDS)-0833, 2021).", "At Au the isomer shift comes out as +3.35 mm/s.", "By Löwdin's projections in the DFT code, Au's d orbitals hold 9.74 electrons, and dxy + dx²−y² − (dxz + dyz)/2 − dz² is +0.17, with z along the axis of Vzz. These counts move charge from anions to cations, so they compare only between sites with like neighbours, and to about 0.03 electron. A positive imbalance makes Vzz more positive, but uneven p orbitals, which aren't counted, often outweigh it.", "The isomer shift is against a source in Pt, from the density at the nucleus by a straight line that is fitted to the measured shifts of 12 sites. It misses those by nearly a fifth of their range, so the shift isn't given as a value.", "The remaining notes are on the crystal's structure and ground state.", "At its size, the gap in r²SCAN is typically 20 to 40% too narrow, by our tests, and can be under half the real one."]}, "run_times": {"this_property": ["r²SCAN single point with electric field gradients (8 atoms, 200 k-points): 26 s on 4 vCPUs (Intel Xeon).", "r²SCAN single point (8 atoms, 200 k-points): 32 s on 4 vCPUs (Intel Xeon).", "Together these used 3.9 vCPU-minutes."]}}